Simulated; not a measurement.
{"material": "amorphous Hf₅₄Sr₂₅Nb₂₁ oxide", "family": "amorphous high-κ oxides", "design": {"base": "Hf", "second": "Sr", "second_percent": 25, "third": "Nb", "third_percent": 21, "fourth": null, "fourth_percent": 0, "nitrogen": 0}, "nominal_atomic_percent": {"Hf": 18.91, "Nb": 7.36, "O": 64.97, "Sr": 8.76}, "method": "One cell of this glass, which learned potentials quenched from the melt and DFT then relaxed. One cell's values scatter about the glass's. Springs kept the hot anions from pairing. So fast a quench leaves more disorder than a real glass has, and the composition may really crystallise or unmix. VASP then calculated the cells in r²SCAN+rVV10 at one k-point, without spin. A cell counts as relaxed if no force is over 0.15 eV/Å. A learned potential proposes how the ions follow a strain or a field, and directions in which it slides are pinned. That can leave one cell's modulus a fifth too high. The moduli are Voigt's averages, an upper bound. Neighbours are counted within 1.32 times the cation's usual distance to its three nearest anions, and their means are over the cations. The mean bond length averages each kind of bond's median. The formation energy is from the elements' crystals and molecules, whose runs had their own cutoff and k-meshes, with no correction. The electrons' responses are plain r²SCAN's. The spectrum is of independent electrons on a finer mesh, with the empty bands raised by HSE06's shift. Tauc's line is fitted where α is 30,000 to 200,000 per cm, and no gap is given where it ends well below the cells' lowest transitions. The index is at 633 nm, from ε∞ in a finite field, with that spectrum's dispersion.", "check_against_measurements": {"summary": "Against measurements on dense films and bulk glasses of oxides and oxynitrides, this method's mean error, and its root-mean-square error in a change, were: density 1% low and 5% (45 cases); Young's modulus 18% low and 21% (29 cases); index 1% high and 3% (34 cases); dielectric constant κ 3% low and 37% (76 cases); Tauc gap 13% low and 23% (31 cases, and 1 with no value). Over amorphous materials of all sorts, they were 1% high and 2% for 50 bond lengths, and 1% high and 13% for 53 coordination numbers. No formation energy or thermal conductivity was compared.", "properties": {"density": {"bar": "met", "least_change_taken_as_resolved": "12%"}, "Young's modulus": {"bar": "missed, with an error in a change of 21% (23% among films), against a bar of 11% and 64% for predicting no change", "least_change_taken_as_resolved": "26%"}, "refractive index": {"bar": "missed, with an error in a change of 4.1% among films, against a bar of 3.5% and 19% for predicting no change", "least_change_taken_as_resolved": "7%"}, "dielectric constant κ": {"bar": "missed, with an error in a change of 37% (45% among films), against a bar of 15% and 90% for predicting no change", "least_change_taken_as_resolved": "57%"}, "Tauc gap": {"bar": "missed, with an error in a change of 23%, against a bar of 9% and 39% for predicting no change", "least_change_taken_as_resolved": "26%"}, "mean bond length": {"bar": "missed, with an error in a change of 2.7% among films, against a bar of 2% and 22% for predicting no change", "least_change_taken_as_resolved": "4%"}, "mean coordination number": {"bar": "missed, with an error in a change of 13% (15% among films), against a bar of 10% and 69% for predicting no change", "least_change_taken_as_resolved": "17%"}}}, "atoms_in_the_cell": {"Hf": 19, "Nb": 8, "O": 67, "Sr": 9}, "density_g_per_cm3": 6.711, "youngs_modulus_gpa": 79.758, "mean_coordination": 6.083, "mean_bond_length_angstrom": 2.184, "formation_energy_ev_per_atom": -3.451, "static_dielectric_constant": 16.56, "refractive_index": 1.979, "tauc_gap_ev": 4.892, "bulk_modulus_gpa": 83.938, "shear_modulus_gpa": 29.724, "electronic_dielectric_constant": 3.792, "hse06_gap_between_levels_at_gamma_ev": 4.701, "failures": [], "structure_from_the_learned_potential": {"cubic_cell_side_angstrom": 11.404, "positions_angstrom": {"Hf": [[4.519, 8.584, 6.41], [6.36, 5.581, 1.686], [9.612, 3.764, 5.631], [10.377, 3.949, 10.775], [3.456, 3.972, 11.382], [1.925, 7.091, 7.411], [1.404, 3.672, 8.674], [0.701, 2.458, 1.988], [3.647, 3.611, 3.461], [3.319, 6.744, 2.374], [10.054, 5.16, 2.531], [10.499, 11.212, 4.401], [11.275, 0.547, 10.287], [0.972, 1.909, 5.684], [1.07, 5.046, 5.009], [0.3, 8.118, 3.885], [1.128, 6.194, 10.832], [2.328, 11.195, 7.332], [7.424, 10.881, 4.087]], "Nb": [[5.84, 8.248, 3.402], [8.149, 11.274, 10.312], [6.889, 3.215, 4.176], [9.773, 6.395, 8.244], [5.198, 0.792, 9.834], [0.859, 9.493, 1.123], [4.472, 0.279, 4.852], [6.698, 4.153, 9.694]], "O": [[5.199, 3.835, 4.796], [9.461, 0.925, 11.236], [6.855, 1.024, 11.187], [8.768, 3.855, 3.693], [4.302, 2.12, 11.009], [4.161, 1.594, 3.478], [11.314, 5.172, 9.304], [0.522, 1.31, 3.6], [0.943, 1.131, 0.524], [7.648, 3.201, 5.942], [5.09, 8.873, 8.198], [10.162, 1.732, 5.488], [4.809, 10.792, 10.889], [3.905, 0.288, 8.525], [0.417, 4.284, 3.095], [10.307, 3.206, 1.288], [8.745, 7.745, 7.416], [9.066, 0.061, 3.048], [5.243, 7.42, 1.635], [5.332, 10.459, 3.467], [2.667, 2.961, 1.729], [3.286, 4.004, 9.315], [6.796, 11.403, 8.89], [1.606, 1.957, 7.665], [6.065, 0.341, 5.747], [2.2, 3.297, 4.806], [10.533, 9.18, 5.048], [10.935, 10.243, 0.085], [10.832, 5.601, 0.572], [3.562, 10.194, 5.618], [9.252, 4.85, 7.327], [7.987, 9.512, 10.805], [2.804, 6.023, 0.481], [3.051, 1.139, 5.842], [1.916, 5.03, 7.125], [5.645, 4.77, 11.166], [8.444, 3.755, 10.303], [0.638, 11.281, 6.04], [2.739, 5.497, 3.815], [4.372, 4.886, 2.011], [10.367, 5.507, 4.776], [11.181, 2.506, 9.598], [1.655, 7.886, 2.352], [6.448, 5.495, 8.515], [1.074, 10.949, 8.982], [4.041, 7.984, 3.91], [2.494, 10.024, 0.643], [6.638, 6.489, 3.571], [1.19, 7.076, 5.352], [7.579, 9.104, 3.086], [9.538, 11.351, 8.913], [6.257, 8.553, 5.332], [1.393, 4.003, 10.959], [3.827, 6.787, 6.671], [2.252, 6.96, 9.363], [2.384, 9.089, 7.457], [6.984, 1.472, 3.667], [0.497, 7.969, 0.02], [8.716, 10.796, 5.57], [6.028, 2.701, 8.8], [6.585, 3.703, 2.346], [10.284, 7.206, 2.855], [8.308, 5.73, 1.449], [8.977, 6.607, 9.885], [0.118, 3.676, 6.271], [11.332, 7.413, 7.868], [0.284, 10.0, 2.934]], "Sr": [[4.478, 4.498, 7.144], [6.993, 7.979, 9.098], [9.377, 7.875, 0.577], [8.228, 1.936, 1.542], [3.744, 0.529, 1.352], [8.56, 7.55, 4.997], [10.627, 9.706, 7.48], [3.252, 9.238, 9.818], [7.999, 1.087, 7.145]]}}, "structure_relaxed_by_dft": {"cubic_cell_side_angstrom": 11.405, "positions_angstrom": {"Hf": [[4.506, 8.573, 6.371], [6.359, 5.567, 1.706], [9.612, 3.758, 5.627], [10.379, 3.918, 10.78], [3.442, 3.983, 11.393], [1.931, 7.09, 7.421], [1.386, 3.663, 8.668], [0.703, 2.456, 1.985], [3.642, 3.614, 3.466], [3.324, 6.749, 2.393], [10.059, 5.145, 2.521], [10.517, 11.211, 4.396], [11.272, 0.534, 10.273], [0.976, 1.918, 5.681], [1.066, 5.052, 5.023], [0.32, 8.126, 3.879], [1.111, 6.189, 10.843], [2.326, 11.191, 7.318], [7.432, 10.872, 4.101]], "Nb": [[5.849, 8.264, 3.385], [8.15, 11.283, 10.323], [6.885, 3.201, 4.184], [9.778, 6.398, 8.249], [5.196, 0.812, 9.829], [0.855, 9.513, 1.114], [4.473, 0.287, 4.849], [6.689, 4.164, 9.707]], "O": [[5.194, 3.835, 4.8], [9.471, 0.956, 11.224], [6.865, 1.048, 11.187], [8.762, 3.849, 3.693], [4.294, 2.132, 11.008], [4.148, 1.594, 3.473], [11.296, 5.16, 9.31], [0.542, 1.307, 3.596], [0.94, 1.117, 0.521], [7.654, 3.182, 5.943], [5.09, 8.889, 8.16], [10.173, 1.734, 5.469], [4.826, 10.801, 10.885], [3.902, 0.29, 8.527], [0.421, 4.265, 3.099], [10.304, 3.2, 1.302], [8.764, 7.754, 7.4], [9.063, 0.062, 3.056], [5.24, 7.428, 1.64], [5.342, 10.444, 3.458], [2.667, 2.967, 1.727], [3.262, 4.018, 9.329], [6.803, 0.009, 8.896], [1.617, 1.952, 7.656], [6.072, 0.32, 5.754], [2.212, 3.309, 4.832], [10.549, 9.181, 5.042], [10.924, 10.226, 0.044], [10.822, 5.579, 0.566], [3.545, 10.2, 5.595], [9.254, 4.861, 7.312], [7.973, 9.52, 10.823], [2.779, 6.013, 0.51], [3.06, 1.146, 5.839], [1.899, 5.036, 7.133], [5.633, 4.771, 11.184], [8.446, 3.772, 10.29], [0.637, 11.285, 6.035], [2.714, 5.499, 3.812], [4.376, 4.9, 2.038], [10.378, 5.495, 4.766], [11.196, 2.494, 9.588], [1.706, 7.951, 2.375], [6.454, 5.513, 8.533], [1.066, 10.935, 8.958], [4.061, 7.965, 3.947], [2.488, 10.033, 0.602], [6.642, 6.485, 3.566], [1.183, 7.082, 5.366], [7.605, 9.09, 3.097], [9.543, 11.345, 8.916], [6.272, 8.545, 5.328], [1.372, 3.999, 10.973], [3.833, 6.77, 6.683], [2.236, 6.979, 9.383], [2.402, 9.08, 7.437], [6.966, 1.454, 3.666], [0.475, 7.943, 0.088], [8.735, 10.794, 5.58], [6.007, 2.713, 8.804], [6.568, 3.687, 2.356], [10.323, 7.192, 2.848], [8.31, 5.706, 1.458], [8.986, 6.659, 9.885], [0.114, 3.669, 6.283], [11.339, 7.412, 7.885], [0.267, 10.017, 2.921]], "Sr": [[4.462, 4.487, 7.147], [7.008, 8.034, 9.059], [9.363, 7.879, 0.597], [8.233, 1.941, 1.556], [3.726, 0.527, 1.343], [8.575, 7.541, 4.982], [10.613, 9.7, 7.463], [3.277, 9.245, 9.795], [8.013, 1.075, 7.15]]}}, "run_times": ["melt and quench on the learned potential PET-MAD-S 1.6 (with VASP's single points, to correct its pressure), 6 runs (99 to 103 atoms): 7,680 to 11,739 s each on 4 vCPUs (AMD EPYC).", "r²SCAN+rVV10 relaxation in VASP, 6 runs (99 to 103 atoms): 379 to 6,124 s each on 16 vCPUs (AMD EPYC, Intel Xeon).", "r²SCAN response to a field in VASP, 4 runs (99 to 103 atoms): 1,196 to 3,044 s each on 16 vCPUs (AMD EPYC, Intel Xeon).", "r²SCAN+rVV10 force constants in VASP, 4 runs (99 to 103 atoms): 900 to 1,070 s each on 16 vCPUs (AMD EPYC, Intel Xeon).", "r²SCAN+rVV10 elastic constants in VASP, 6 runs (99 to 103 atoms): 1,182 to 3,191 s each on 16 vCPUs (AMD EPYC, Intel Xeon).", "HSE06 levels in VASP, 4 runs (99 to 103 atoms): 307 to 427 s each on 16 vCPUs (AMD EPYC, Intel Xeon).", "r²SCAN optical spectrum in VASP, 4 runs (99 to 103 atoms): 639 to 1,427 s each on 16 vCPUs (AMD EPYC, Intel Xeon)."]}